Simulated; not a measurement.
{"formula": "Ca2SiO4", "space_group": "P2_1/c", "property": "shifts of the vibrations at Γ with pressure", "method": {"name": "harmonic modes at Γ, from force constants by perturbation theory in r²SCAN, in cells with 2% less and more volume, with the shape and atoms relaxed", "program": "The DFT code, with our own scripts for the modes and their slopes", "known_error": "In our tests on 14 insulators without moments, half of 62 measured slopes, all under 10 cm⁻¹ per GPa, were met within 0.4, and nine in ten within 1.1."}, "notes": ["A Grüneisen parameter is −d ln ν/d ln V, and a slope is that times the frequency over the bulk modulus, both at zero pressure and 0 K.", "In our tests, two codes' Grüneisen parameters differed by up to 0.15 for lines above 170 cm⁻¹, and mostly by up to 0.4 for those from 90 to 150, and none under 90 was compared. For a line near 90 cm⁻¹ that pressure softens fast, they were −5.9 and −4.4.", "Polar modes are taken at their transverse frequencies.", "The cell's angles change too, so the axes' changes needn't add up to the volume's.", "The remaining notes are on the crystal's structure and ground state.", "A real form can lie above another if it is made at high pressure or temperature. DFT can also misrank two forms, as r²SCAN puts rutile above anatase, and hcp Co above bcc.", "The gap in r²SCAN is typically 20 to 30% too narrow, by our tests."], "structure": {"cell": {"a": 5.505, "b": 6.738, "c": 10.387, "beta": 117.03}, "sites": [["Ca", "4e", 0.017, 0.0023, 0.2985], ["Ca", "4e", 0.2952, 0.6562, 0.5688], ["Si", "4e", 0.3494, 0.2184, 0.5817], ["O", "4e", 0.1499, 0.1679, 0.1375], ["O", "4e", 0.2752, 0.1704, 0.9271], ["O", "4e", 0.2755, 0.5138, 0.0583], ["O", "4e", 0.3287, 0.7501, 0.3066]], "relaxed_in": "r²SCAN", "starting_structure": "a measured one from the Crystallography Open Database"}, "values": {"highest_mode_slope_cm-1_per_GPa": 5.0, "highest_mode_gruneisen_parameter": 0.55, "least_gruneisen_parameter_of_modes_from_50_cm-1": 0.28, "modes": [{"frequency_cm-1": 101, "symmetry": "Bg", "allowed_in": "Raman", "gruneisen_parameter": 0.8, "slope_cm-1_per_GPa": 0.7, "kinetic_energy_and_motion": "Ca 59%, O 34%"}, {"frequency_cm-1": 103, "symmetry": "Au", "allowed_in": "infrared", "gruneisen_parameter": 2.8, "slope_cm-1_per_GPa": 2.6, "kinetic_energy_and_motion": "O 49%, Ca 37%"}, {"frequency_cm-1": 113, "symmetry": "Bu", "allowed_in": "infrared", "gruneisen_parameter": 1.7, "slope_cm-1_per_GPa": 1.7, "kinetic_energy_and_motion": "O 49%, Ca 34%, Si 17%"}, {"frequency_cm-1": 114, "symmetry": "Ag", "allowed_in": "Raman", "gruneisen_parameter": 3.7, "slope_cm-1_per_GPa": 3.8, "kinetic_energy_and_motion": "O 73%, Ca 19%; turns SiO₄ groups"}, {"frequency_cm-1": 124, "symmetry": "Au", "allowed_in": "infrared", "gruneisen_parameter": 3.3, "slope_cm-1_per_GPa": 3.7, "kinetic_energy_and_motion": "O 53%, Ca 47%"}, {"frequency_cm-1": 141, "symmetry": "Ag", "allowed_in": "Raman", "gruneisen_parameter": 3.6, "slope_cm-1_per_GPa": 4.7, "kinetic_energy_and_motion": "Ca 90%"}, {"frequency_cm-1": 147, "symmetry": "Au", "allowed_in": "infrared", "gruneisen_parameter": 3.2, "slope_cm-1_per_GPa": 4.3, "kinetic_energy_and_motion": "Ca 75%, O 21%"}, {"frequency_cm-1": 149, "symmetry": "Ag", "allowed_in": "Raman", "gruneisen_parameter": 1.5, "slope_cm-1_per_GPa": 2.1, "kinetic_energy_and_motion": "Ca 51%, O 39%"}, {"frequency_cm-1": 156, "symmetry": "Bg", "allowed_in": "Raman", "gruneisen_parameter": 1.7, "slope_cm-1_per_GPa": 2.5, "kinetic_energy_and_motion": "Ca 64%, O 29%"}, {"frequency_cm-1": 157, "symmetry": "Bu", "allowed_in": "infrared", "gruneisen_parameter": 3.7, "slope_cm-1_per_GPa": 5.4, "kinetic_energy_and_motion": "O 85%; turns SiO₄ groups"}, {"frequency_cm-1": 163, "symmetry": "Bg", "allowed_in": "Raman", "gruneisen_parameter": 3.3, "slope_cm-1_per_GPa": 4.9, "kinetic_energy_and_motion": "Ca 57%, O 38%"}, {"frequency_cm-1": 166, "symmetry": "Ag", "allowed_in": "Raman", "gruneisen_parameter": 2.5, "slope_cm-1_per_GPa": 3.8, "kinetic_energy_and_motion": "Ca 54%, O 37%"}, {"frequency_cm-1": 171, "symmetry": "Bu", "allowed_in": "infrared", "gruneisen_parameter": 3.01, "slope_cm-1_per_GPa": 4.8, "kinetic_energy_and_motion": "O 57%, Ca 37%"}, {"frequency_cm-1": 172, "symmetry": "Bg", "allowed_in": "Raman", "gruneisen_parameter": 1.05, "slope_cm-1_per_GPa": 1.7, "kinetic_energy_and_motion": "Ca 55%, O 32%"}, {"frequency_cm-1": 172, "symmetry": "Ag", "allowed_in": "Raman", "gruneisen_parameter": 1.33, "slope_cm-1_per_GPa": 2.1, "kinetic_energy_and_motion": "Ca 66%, O 25%"}, {"frequency_cm-1": 185, "symmetry": "Au", "allowed_in": "infrared", "gruneisen_parameter": 1.05, "slope_cm-1_per_GPa": 1.8, "kinetic_energy_and_motion": "Ca 58%, O 42%"}, {"frequency_cm-1": 187, "symmetry": "Au", "allowed_in": "infrared", "gruneisen_parameter": 2.66, "slope_cm-1_per_GPa": 4.6, "kinetic_energy_and_motion": "Ca 61%, O 37%"}, {"frequency_cm-1": 195, "symmetry": "Bu", "allowed_in": "infrared", "gruneisen_parameter": 1.24, "slope_cm-1_per_GPa": 2.2, "kinetic_energy_and_motion": "O 63%, Ca 34%"}, {"frequency_cm-1": 195, "symmetry": "Ag", "allowed_in": "Raman", "gruneisen_parameter": 1.64, "slope_cm-1_per_GPa": 3.0, "kinetic_energy_and_motion": "Ca 65%, O 23%"}, {"frequency_cm-1": 200, "symmetry": "Bg", "allowed_in": "Raman", "gruneisen_parameter": 1.7, "slope_cm-1_per_GPa": 3.1, "kinetic_energy_and_motion": "Ca 56%, O 29%"}, {"frequency_cm-1": 203, "symmetry": "Ag", "allowed_in": "Raman", "gruneisen_parameter": 1.98, "slope_cm-1_per_GPa": 3.7, "kinetic_energy_and_motion": "Ca 75%, O 17%"}, {"frequency_cm-1": 210, "symmetry": "Bu", "allowed_in": "infrared", "gruneisen_parameter": 1.58, "slope_cm-1_per_GPa": 3.1, "kinetic_energy_and_motion": "Ca 83%, O 15%"}, {"frequency_cm-1": 219, "symmetry": "Au", "allowed_in": "infrared", "gruneisen_parameter": 1.81, "slope_cm-1_per_GPa": 3.6, "kinetic_energy_and_motion": "Ca 70%, O 24%"}, {"frequency_cm-1": 220, "symmetry": "Bg", "allowed_in": "Raman", "gruneisen_parameter": 2.53, "slope_cm-1_per_GPa": 5.1, "kinetic_energy_and_motion": "O 57%, Ca 32%"}, {"frequency_cm-1": 227, "symmetry": "Bu", "allowed_in": "infrared", "gruneisen_parameter": 2.41, "slope_cm-1_per_GPa": 5.0, "kinetic_energy_and_motion": "Ca 61%, O 36%"}, {"frequency_cm-1": 228, "symmetry": "Au", "allowed_in": "infrared", "gruneisen_parameter": 2.2, "slope_cm-1_per_GPa": 4.6, "kinetic_energy_and_motion": "Ca 52%, O 39%"}, {"frequency_cm-1": 234, "symmetry": "Ag", "allowed_in": "Raman", "gruneisen_parameter": 1.01, "slope_cm-1_per_GPa": 2.2, "kinetic_energy_and_motion": "O 82%; turns SiO₄ groups"}, {"frequency_cm-1": 243, "symmetry": "Ag", "allowed_in": "Raman", "gruneisen_parameter": 1.62, "slope_cm-1_per_GPa": 3.6, "kinetic_energy_and_motion": "Ca 46%, O 42%"}, {"frequency_cm-1": 247, "symmetry": "Bg", "allowed_in": "Raman", "gruneisen_parameter": 1.13, "slope_cm-1_per_GPa": 2.6, "kinetic_energy_and_motion": "Ca 55%, O 40%"}, {"frequency_cm-1": 249, "symmetry": "Bu", "allowed_in": "infrared", "gruneisen_parameter": 1.5, "slope_cm-1_per_GPa": 3.4, "kinetic_energy_and_motion": "O 60%, Ca 34%"}, {"frequency_cm-1": 259, "symmetry": "Bg", "allowed_in": "Raman", "gruneisen_parameter": 1.57, "slope_cm-1_per_GPa": 3.7, "kinetic_energy_and_motion": "O 68%, Ca 21%"}, {"frequency_cm-1": 260, "symmetry": "Au", "allowed_in": "infrared", "gruneisen_parameter": 1.95, "slope_cm-1_per_GPa": 4.7, "kinetic_energy_and_motion": "O 55%, Ca 32%"}, {"frequency_cm-1": 262, "symmetry": "Ag", "allowed_in": "Raman", "gruneisen_parameter": 1.43, "slope_cm-1_per_GPa": 3.4, "kinetic_energy_and_motion": "Ca 50%, O 46%"}, {"frequency_cm-1": 262, "symmetry": "Bu", "allowed_in": "infrared", "gruneisen_parameter": 2.08, "slope_cm-1_per_GPa": 5.0, "kinetic_energy_and_motion": "Ca 74%, O 25%"}, {"frequency_cm-1": 267, "symmetry": "Au", "allowed_in": "infrared", "gruneisen_parameter": 1.74, "slope_cm-1_per_GPa": 4.3, "kinetic_energy_and_motion": "Ca 49%, O 45%"}, {"frequency_cm-1": 271, "symmetry": "Au", "allowed_in": "infrared", "gruneisen_parameter": 1.66, "slope_cm-1_per_GPa": 4.2, "kinetic_energy_and_motion": "O 66%, Ca 30%; turns SiO₄ groups"}, {"frequency_cm-1": 275, "symmetry": "Bg", "allowed_in": "Raman", "gruneisen_parameter": 1.58, "slope_cm-1_per_GPa": 4.0, "kinetic_energy_and_motion": "O 52%, Ca 40%"}, {"frequency_cm-1": 280, "symmetry": "Bu", "allowed_in": "infrared", "gruneisen_parameter": 1.55, "slope_cm-1_per_GPa": 4.0, "kinetic_energy_and_motion": "O 55%, Ca 42%"}, {"frequency_cm-1": 283, "symmetry": "Bg", "allowed_in": "Raman", "gruneisen_parameter": 1.59, "slope_cm-1_per_GPa": 4.2, "kinetic_energy_and_motion": "O 53%, Ca 41%"}, {"frequency_cm-1": 286, "symmetry": "Ag", "allowed_in": "Raman", "gruneisen_parameter": 2.35, "slope_cm-1_per_GPa": 6.2, "kinetic_energy_and_motion": "O 50%, Ca 41%"}, {"frequency_cm-1": 293, "symmetry": "Au", "allowed_in": "infrared", "gruneisen_parameter": 1.08, "slope_cm-1_per_GPa": 2.9, "kinetic_energy_and_motion": "O 55%, Ca 26%, Si 19%"}, {"frequency_cm-1": 296, "symmetry": "Bg", "allowed_in": "Raman", "gruneisen_parameter": 1.52, "slope_cm-1_per_GPa": 4.1, "kinetic_energy_and_motion": "O 67%, Ca 22%"}, {"frequency_cm-1": 304, "symmetry": "Ag", "allowed_in": "Raman", "gruneisen_parameter": 1.56, "slope_cm-1_per_GPa": 4.4, "kinetic_energy_and_motion": "O 75%, Ca 17%; turns SiO₄ groups"}, {"frequency_cm-1": 312, "symmetry": "Bg", "allowed_in": "Raman", "gruneisen_parameter": 1.26, "slope_cm-1_per_GPa": 3.6, "kinetic_energy_and_motion": "Ca 64%, O 30%"}, {"frequency_cm-1": 317, "symmetry": "Bu", "allowed_in": "infrared", "gruneisen_parameter": 1.41, "slope_cm-1_per_GPa": 4.1, "kinetic_energy_and_motion": "Ca 73%, O 26%"}, {"frequency_cm-1": 365, "symmetry": "Ag", "allowed_in": "Raman", "gruneisen_parameter": 0.59, "slope_cm-1_per_GPa": 2.0, "kinetic_energy_and_motion": "O 96%; bends SiO₄ groups"}, {"frequency_cm-1": 373, "symmetry": "Bu", "allowed_in": "infrared", "gruneisen_parameter": 0.83, "slope_cm-1_per_GPa": 2.9, "kinetic_energy_and_motion": "O 87%; bends SiO₄ groups"}, {"frequency_cm-1": 379, "symmetry": "Au", "allowed_in": "infrared", "gruneisen_parameter": 0.71, "slope_cm-1_per_GPa": 2.5, "kinetic_energy_and_motion": "O 95%; bends SiO₄ groups"}, {"frequency_cm-1": 392, "symmetry": "Au", "allowed_in": "infrared", "gruneisen_parameter": 0.85, "slope_cm-1_per_GPa": 3.0, "kinetic_energy_and_motion": "O 94%; bends SiO₄ groups"}, {"frequency_cm-1": 410, "symmetry": "Bg", "allowed_in": "Raman", "gruneisen_parameter": 0.59, "slope_cm-1_per_GPa": 2.2, "kinetic_energy_and_motion": "O 84%; bends SiO₄ groups"}, {"frequency_cm-1": 422, "symmetry": "Ag", "allowed_in": "Raman", "gruneisen_parameter": 0.68, "slope_cm-1_per_GPa": 2.6, "kinetic_energy_and_motion": "O 99%; bends SiO₄ groups"}, {"frequency_cm-1": 422, "symmetry": "Bg", "allowed_in": "Raman", "gruneisen_parameter": 0.74, "slope_cm-1_per_GPa": 2.9, "kinetic_energy_and_motion": "O 97%; bends SiO₄ groups"}, {"frequency_cm-1": 435, "symmetry": "Bu", "allowed_in": "infrared", "gruneisen_parameter": 0.77, "slope_cm-1_per_GPa": 3.1, "kinetic_energy_and_motion": "O 96%; bends SiO₄ groups"}, {"frequency_cm-1": 491, "symmetry": "Bu", "allowed_in": "infrared", "gruneisen_parameter": 0.28, "slope_cm-1_per_GPa": 1.3, "kinetic_energy_and_motion": "O 65%, Si 33%; bends SiO₄ groups"}, {"frequency_cm-1": 494, "symmetry": "Au", "allowed_in": "infrared", "gruneisen_parameter": 0.34, "slope_cm-1_per_GPa": 1.6, "kinetic_energy_and_motion": "O 71%, Si 28%; bends SiO₄ groups"}, {"frequency_cm-1": 509, "symmetry": "Ag", "allowed_in": "Raman", "gruneisen_parameter": 0.35, "slope_cm-1_per_GPa": 1.6, "kinetic_energy_and_motion": "O 76%, Si 23%; bends SiO₄ groups"}, {"frequency_cm-1": 510, "symmetry": "Bu", "allowed_in": "infrared", "gruneisen_parameter": 0.36, "slope_cm-1_per_GPa": 1.7, "kinetic_energy_and_motion": "O 69%, Si 29%; bends SiO₄ groups"}, {"frequency_cm-1": 514, "symmetry": "Au", "allowed_in": "infrared", "gruneisen_parameter": 0.46, "slope_cm-1_per_GPa": 2.2, "kinetic_energy_and_motion": "O 66%, Si 30%; bends SiO₄ groups"}, {"frequency_cm-1": 518, "symmetry": "Bg", "allowed_in": "Raman", "gruneisen_parameter": 0.46, "slope_cm-1_per_GPa": 2.2, "kinetic_energy_and_motion": "O 78%, Si 17%; bends SiO₄ groups"}, {"frequency_cm-1": 532, "symmetry": "Bg", "allowed_in": "Raman", "gruneisen_parameter": 0.42, "slope_cm-1_per_GPa": 2.0, "kinetic_energy_and_motion": "O 76%, Si 19%; bends SiO₄ groups"}, {"frequency_cm-1": 532, "symmetry": "Ag", "allowed_in": "Raman", "gruneisen_parameter": 0.37, "slope_cm-1_per_GPa": 1.8, "kinetic_energy_and_motion": "O 78%, Si 21%; bends SiO₄ groups"}, {"frequency_cm-1": 533, "symmetry": "Au", "allowed_in": "infrared", "gruneisen_parameter": 0.42, "slope_cm-1_per_GPa": 2.1, "kinetic_energy_and_motion": "O 80%, Si 17%; bends SiO₄ groups"}, {"frequency_cm-1": 538, "symmetry": "Bu", "allowed_in": "infrared", "gruneisen_parameter": 0.49, "slope_cm-1_per_GPa": 2.4, "kinetic_energy_and_motion": "O 67%, Si 28%; bends SiO₄ groups"}, {"frequency_cm-1": 549, "symmetry": "Ag", "allowed_in": "Raman", "gruneisen_parameter": 0.58, "slope_cm-1_per_GPa": 2.9, "kinetic_energy_and_motion": "O 68%, Si 23%; bends SiO₄ groups"}, {"frequency_cm-1": 559, "symmetry": "Bg", "allowed_in": "Raman", "gruneisen_parameter": 0.56, "slope_cm-1_per_GPa": 2.9, "kinetic_energy_and_motion": "O 73%, Si 19%; bends SiO₄ groups"}, {"frequency_cm-1": 842, "symmetry": "Bu", "allowed_in": "infrared", "gruneisen_parameter": 0.65, "slope_cm-1_per_GPa": 5.0, "kinetic_energy_and_motion": "O 93%; stretches Si–O"}, {"frequency_cm-1": 844, "symmetry": "Au", "allowed_in": "infrared", "gruneisen_parameter": 0.64, "slope_cm-1_per_GPa": 5.0, "kinetic_energy_and_motion": "O 94%; stretches Si–O"}, {"frequency_cm-1": 845, "symmetry": "Ag", "allowed_in": "Raman", "gruneisen_parameter": 0.59, "slope_cm-1_per_GPa": 4.6, "kinetic_energy_and_motion": "O 74%, Si 26%; stretches Si–O"}, {"frequency_cm-1": 854, "symmetry": "Bg", "allowed_in": "Raman", "gruneisen_parameter": 0.62, "slope_cm-1_per_GPa": 4.8, "kinetic_energy_and_motion": "O 92%; stretches Si–O"}, {"frequency_cm-1": 855, "symmetry": "Ag", "allowed_in": "Raman", "gruneisen_parameter": 0.64, "slope_cm-1_per_GPa": 5.0, "kinetic_energy_and_motion": "O 79%, Si 20%; stretches Si–O"}, {"frequency_cm-1": 862, "symmetry": "Bu", "allowed_in": "infrared", "gruneisen_parameter": 0.62, "slope_cm-1_per_GPa": 4.9, "kinetic_energy_and_motion": "O 61%, Si 39%; stretches Si–O antisymmetrically"}, {"frequency_cm-1": 872, "symmetry": "Bg", "allowed_in": "Raman", "gruneisen_parameter": 0.59, "slope_cm-1_per_GPa": 4.8, "kinetic_energy_and_motion": "O 60%, Si 39%; stretches Si–O antisymmetrically"}, {"frequency_cm-1": 879, "symmetry": "Au", "allowed_in": "infrared", "gruneisen_parameter": 0.71, "slope_cm-1_per_GPa": 5.7, "kinetic_energy_and_motion": "O 57%, Si 43%; stretches Si–O antisymmetrically"}, {"frequency_cm-1": 899, "symmetry": "Ag", "allowed_in": "Raman", "gruneisen_parameter": 0.83, "slope_cm-1_per_GPa": 6.8, "kinetic_energy_and_motion": "O 56%, Si 44%; stretches Si–O antisymmetrically"}, {"frequency_cm-1": 900, "symmetry": "Bu", "allowed_in": "infrared", "gruneisen_parameter": 0.8, "slope_cm-1_per_GPa": 6.6, "kinetic_energy_and_motion": "O 56%, Si 44%; stretches Si–O antisymmetrically"}, {"frequency_cm-1": 916, "symmetry": "Bg", "allowed_in": "Raman", "gruneisen_parameter": 0.74, "slope_cm-1_per_GPa": 6.2, "kinetic_energy_and_motion": "O 55%, Si 44%; stretches Si–O antisymmetrically"}, {"frequency_cm-1": 951, "symmetry": "Au", "allowed_in": "infrared", "gruneisen_parameter": 0.68, "slope_cm-1_per_GPa": 5.9, "kinetic_energy_and_motion": "O 57%, Si 42%; stretches Si–O antisymmetrically"}, {"frequency_cm-1": 975, "symmetry": "Ag", "allowed_in": "Raman", "gruneisen_parameter": 0.55, "slope_cm-1_per_GPa": 4.9, "kinetic_energy_and_motion": "O 57%, Si 43%; stretches Si–O antisymmetrically"}, {"frequency_cm-1": 975, "symmetry": "Au", "allowed_in": "infrared", "gruneisen_parameter": 0.55, "slope_cm-1_per_GPa": 4.9, "kinetic_energy_and_motion": "O 62%, Si 38%; stretches Si–O antisymmetrically"}, {"frequency_cm-1": 992, "symmetry": "Bg", "allowed_in": "Raman", "gruneisen_parameter": 0.57, "slope_cm-1_per_GPa": 5.2, "kinetic_energy_and_motion": "O 55%, Si 44%; stretches Si–O antisymmetrically"}, {"frequency_cm-1": 992, "symmetry": "Bu", "allowed_in": "infrared", "gruneisen_parameter": 0.55, "slope_cm-1_per_GPa": 5.0, "kinetic_energy_and_motion": "O 61%, Si 39%; stretches Si–O antisymmetrically"}], "bulk_modulus_GPa": 109, "percent_change_of_axes_for_1_percent_of_volume": {"a": 0.37, "b": 0.29, "c": 0.4}}, "measured": ["Measured: bulk modulus 103 GPa (powder)."], "ground_state": {"method": "r²SCAN", "program": "dft", "energy_above_hull_meV_per_atom": 14, "magnetic_order": "none"}, "notes_on_the_results": {"notes": ["A separate calculation of its harmonic spectrum, by frozen waves, found no imaginary mode at its own wavevectors.", "The remaining notes are on the crystal's structure and ground state.", "The crystal lies 14 meV per atom above another structure of this formula, a measured one (COD 9014595) in space group Pnma."]}, "run_times": {"this_property": ["r²SCAN relaxation in a fixed cell, 9 runs (28 atoms, 120 k-points): from 16 s (2 steps) to 29 s (5 steps) on 16 vCPUs (AMD EPYC), summing to 3.5 min.", "r²SCAN DFPT Γ-point phonons with their ground state, 3 runs (28 atoms, 30 k-points): 44 to 57 s each on 16 vCPUs (AMD EPYC), summing to 2.5 min.", "Together these used 97 vCPU-minutes."]}}